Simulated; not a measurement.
{"step": "Mo(PF2)(PF3)* → Mo(PF2)* + PF3*", "face": "Mo(110)", "about": "Part of a network of reactions for the thermal atomic layer deposition of Mo on itself. The slab was cut from the crystal at rev-vdW-DF2's lattice (a = 3.149 Å), and is 6.7 Å thick, with its lowest 50% of atoms held. In rev-vdW-DF2's tests of this slab with Cl, CO and an adatom, a finer k-mesh than the energies' moved an energy of adsorption by up to 0.03 eV (1.5%), a wider cell (where the site was the same) by 0.02 eV (0.8%), and more held layers by 0.02 eV (0.9%), where the percentages are of those energies' mean size. ", "method": "Plane-wave PAW DFT in our DFT code. rev-vdW-DF2 made the structures and vibrations, from starts that learned potentials proposed, and r²SCAN+rVV10, optB88-vdW and RPBE are single points on those structures. optB88-vdW is close kin to rev-vdW-DF2, so their agreement shows little, and RPBE has no dispersion, so it binds large fragments too weakly. A star marks what is adsorbed. Each fragment is alone in its cell on a clean face, where a film that grows is crowded and rough. Energies are electronic, with no zero-point energy unless they say so. The slab is Mo64, with its lowest 32 atoms held, in a cell of 1.12 nm² by 22.5 Å, with a dipole correction. Its k-mesh is 2×2 shifted for structures and 3×3 for energies, which are extrapolated from a Gaussian smearing of 0.2 eV. Each energy had a search for lower electronic states. rev-vdW-DF2's also tested for a magnet, and the other methods have spin only where it found one. Wavenumbers are with the slab held still, so by the reduced mass the stretch of a bond to one of its atoms is too low, by up to about half where that atom is much the lighter. Reactants and products are each at their lowest found, and apart, from runs that aren't among those timed here. Atoms count as bonded within 1.22 times the sum of their covalent radii plus 0.1 Å, and hollows of different stacking aren't told apart.", "search": "The learned potential PET-MAD began 18 scans and 40 guesses with the bonds half made, and refined the lowest, which it also tried at 24 other places. Another learned potential climbed from 32 copies of the lowest tops. DFT tried 2 of the lowest paths, and a lower one may exist. Moves between sites and conformers are taken to be faster than the step. One calculator jumped between all these structures, which is the likely cause of any warning on its trajectory's energy.", "known_errors": ["Against 15 barriers of small molecules on Ru, Rh, Ir and NiAl, derived from measurements (three are those of functionals that match molecular beams, one of them RPBE), the mean absolute error was 0.41 eV (46% of the mean size) in rev-vdW-DF2, 0.50 (55%) in r²SCAN+rVV10, 0.35 (39%) in optB88-vdW and 0.16 (18%) in RPBE. On average rev-vdW-DF2 put the 7 from the gas 0.56 eV (77%) too low, the 5 splittings on the surface 0.29 eV (31%) too low and the 3 recombinations 0.28 eV (22%) too high. In rev-vdW-DF2, 29 differences between them of over 0.2 eV (0.87 on average) were 58% off, and 86% had the right sign. So rev-vdW-DF2 missed our pass mark (0.2 eV and 25%, with differences under 50% off and 85% right in sign). RPBE met it. Trends between faces are barely tested. No measured case had a halogen, a precursor or a large ligand, or was on Mo or a silicide.", "In all 26 whole reactions that were checked against tabulated enthalpies (of metal halides, carbonyls and RuO₄), all four methods put the way from the gaseous precursor to the film too far uphill, by a mean 1.6 to 1.9 eV a molecule (47% to 57% of the mean size). Their spread doesn't show this error, and how it's shared among the steps is unknown.", "A random 162 steps were searched again on PET-MAD alone, about three times as hard and from another seed. In rev-vdW-DF2 its top was over 0.1 eV lower (about 14% of a typical barrier) in 24, and that much higher in 11. Only 10 of the lower ones were converged saddles that lead to the products, and those were at most 0.5 eV lower.", "As a test of the program alone, VASP made r²SCAN+rVV10 single points on the same structures for 1099 steps of smaller fragments without spin. Its barriers differed from our DFT code's by a mean 0.004 eV (0.6% of their mean size), and by at most 0.03."], "outcome": "In DFT a rough band between a minimum of the reactants and one of the products showed no saddle above both, so the top is the highest minimum on it.", "top_above_the_reactants_eV": {"rev-vdW-DF2": 0.47, "r²SCAN+rVV10": 0.54, "optB88-vdW": 0.44, "RPBE": 0.4, "range": "0.14 eV, 30% of their mean size (0.10 eV without RPBE)"}, "reaction_energy_eV": {"rev-vdW-DF2": 0.4, "r²SCAN+rVV10": 0.51, "optB88-vdW": 0.39, "RPBE": 0.28, "range": "0.23 eV, 58% of their mean size (0.12 eV without RPBE)", "signs": "agree"}, "rates": {"about": "By transition-state theory, at kT/h over the highest in free energy of the top and the two sides, with no tunnelling, diffusion or count of equivalent paths. Where two fragments meet, a constant is per site, and is to be multiplied by both coverages. The adsorbate's atoms vibrate harmonically on a rigid slab, with imaginary modes and those under 50 cm⁻¹ raised to that, which understates the entropy of what is loosely bound.", "°C": [200, 300, 400], "forward": {"rev-vdW-DF2_zero_point_change_to_the_top_eV": 0.01, "rev-vdW-DF2_prefactor_over_the_top_at_300_°C_per_s": "4.6e+13", "log10_rate_constant_per_s": {"rev-vdW-DF2": [8.5, 9.4, 10.1], "r²SCAN+rVV10": [7.7, 8.8, 9.6], "optB88-vdW": [8.8, 9.7, 10.3], "RPBE": [9.2, 10.1, 10.7], "range": [1.5, 1.3, 1.1], "range_without_RPBE": [1.1, 0.9, 0.7]}}, "backward": {"rev-vdW-DF2_zero_point_change_to_the_top_eV": 0.01, "rev-vdW-DF2_prefactor_over_the_top_at_300_°C_per_s": "1.5e+13", "log10_rate_constant_per_s": {"rev-vdW-DF2": [12.2, 12.5, 12.6], "r²SCAN+rVV10": [12.7, 12.9, 13.0], "optB88-vdW": [12.4, 12.6, 12.8], "RPBE": [11.8, 12.1, 12.3], "range": [0.9, 0.8, 0.7], "range_without_RPBE": [0.5, 0.4, 0.4]}}}, "in_rev-vdW-DF2": {"apart": {"Mo(PF2)(PF3)*": "Mo to 4 Mo; P to 1 Mo; F to 1 Mo; P to 3 Mo", "Mo(PF2)*": "Mo to 4 Mo; P to 3 Mo", "PF3*": "F to 1 Mo; P to 2 Mo"}, "along_the_path": {"before": {"eV_against_the_top_on_the_structures_mesh": -0.05, "parting_Mo1–F5_Å": 2.33, "bonded": "Mo to 4 Mo; P to 2 Mo (×2)"}, "top": {"eV_against_the_top_on_the_structures_mesh": 0.0, "parting_Mo1–F5_Å": 4.29, "bonded": "Mo to 4 Mo; P to 2 Mo (×2)"}, "after": {"eV_against_the_top_on_the_structures_mesh": 0.0, "parting_Mo1–F5_Å": 4.29, "bonded": "Mo to 4 Mo; P to 2 Mo (×2)"}}, "at_the_top": {"bonds_to_the_slab_Å": {"Mo1–Mo(s)": [2.4, 2.42, 2.66, 3.05], "P3–Mo(s)": [2.33, 3.05], "P7–Mo(s)": [2.36, 2.42]}, "own_bonds_Å": {"F2–P3": 1.59, "P3–F4": 1.64, "P3–F5": 1.59, "Mo1–P7": 2.88, "F6–P7": 1.62, "P7–F8": 1.65}, "bader_charge_e": -0.95, "bader_charges_e": {"Mo1": 0.1, "F2": -0.81, "P3": 2.0, "F4": -0.81, "F5": -0.8, "F6": -0.81, "P7": 0.97, "F8": -0.81}, "work_function_eV": {"clean": 4.84, "with_it": 5.01}, "d_band_centre_of_the_bonded_atoms_when_clean_eV": -0.21, "largest_move_of_a_slab_atom_Å": 0.13, "wavenumbers_cm-1": "23 28 41 51 57 84 118 133 153 165 172 186 211 230 296 328 339 386 471 656 661 725 772 780", "structure_Å": "Mo1 0.00 0.00 1.85; F2 -5.89 1.14 3.18; P3 -4.72 1.76 2.29; F4 -5.14 3.32 2.59; F5 -3.61 1.71 3.42; F6 -1.59 -3.21 2.98; P7 -0.35 -2.86 1.99; F8 0.62 -2.41 3.25; Mo(s) 2.01 -1.43 0.06; Mo(s) 1.10 1.15 0.02; Mo(s) -0.75 -1.42 0.08; Mo(s) -1.64 1.17 0.11; Mo(s) -5.28 3.72 0.02; Mo(s) -4.33 1.12 0.08; Mo(s) 0.26 -4.09 0.07"}}, "run_times": ["a search for a fragment's poses with the learned potential PET-MAD (72 atoms): 1,099 s on 16 vCPUs (AMD EPYC).", "a search for a step's saddles with the learned potential PET-MAD (72 atoms): 1,683 s on 16 vCPUs (AMD EPYC).", "rev-vdW-DF2 search for a saddle and its ends in our DFT code, with the learned potential PET-MAD choosing the steps, 2 runs (72 atoms): 626 to 2,059 s each on 16 vCPUs (AMD EPYC).", "rev-vdW-DF2 relaxation of a slab in our DFT code (64 atoms): 29 s on 16 vCPUs (AMD EPYC).", "rev-vdW-DF2 single point on a slab in our DFT code, with a search for lower electronic states, 3 runs (64 to 72 atoms): 19 to 389 s each on 16 vCPUs (AMD EPYC).", "r²SCAN+rVV10 single point on a slab in our DFT code, with a search for lower electronic states, 2 runs (64 to 72 atoms): 123 to 212 s each on 16 vCPUs (AMD EPYC).", "optB88-vdW single point on a slab in our DFT code, with a search for lower electronic states, 2 runs (64 to 72 atoms): 37 to 69 s each on 16 vCPUs (AMD EPYC).", "RPBE single point on a slab in our DFT code, with a search for lower electronic states, 2 runs (64 to 72 atoms): 32 to 76 s each on 16 vCPUs (AMD EPYC).", "searches for saddles and their ends with a learned potential, and not DFT (72 atoms): 12 s on one shared H100.", "rev-vdW-DF2 force constants of an adsorbate by finite differences in our DFT code, 2 runs (72 atoms): 540 to 576 s each on 16 vCPUs (AMD EPYC)."]}